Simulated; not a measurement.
{"title": "the dangling bond of (*Si)₂(*SiF)Si• taking Br from HBr, on Si(100)-(2×1), with one F on each dimer atom", "sort": "a dangling bond's halogenation", "process": "chemical etching, by neutral molecules or atoms in a vacuum, with no ions, light or solvent", "equation": "(*Si)₂(*SiF)Si• + HBr(g) → (*Si)₂(*SiF)SiBr + H(g)", "notation": "A star marks an atom that is bound to the rest of the solid, a dot a dangling bond, and (g) one molecule or atom in the gas.", "surface": "Si(100)-(2×1), with one F on each dimer atom. On the reacting Si atom, F was taken off, which leaves a dangling bond.", "molecules": ["HBr, hydrogen bromide"], "series": [{"series": "A dangling bond takes a halogen from a molecule (the surface: Si(100)-(2×1), with one F on each dimer atom; the site: 1; the atom's end groups: none; the atom's bonds to the solid: 3)", "what_changes": "the etchant", "here": "HBr"}, {"series": "A dangling bond takes a halogen from a molecule (the etchant: HBr; the atom's end groups: none; the atom's bonds to the solid: 3)", "what_changes": "the surface and its site", "here": "Si(100)-(2×1), with one F on each dimer atom; site 1; (*Si)₂(*SiF)Si"}], "method": {"slab": "The slab was cut from the bulk crystal, with 7 atomic layers and an H-capped back. The lowest 2 layers and their H are held. For this record DFT relaxed all but the 32 held atoms of the slab's 79 (Si₅₆H₁₆F₇), in a periodic cell of 10.87 by 10.87 Å at 90° (1.18 nm²) that is 27.5 Å high.", "dft": "Plane-wave PAW DFT, with a cutoff of 570 eV (around which the plane waves fade out), a 2×2 mesh of k-points shifted from Γ by 0.5 and 0.5 of a step, Gaussian smearing of 0.01 eV and a dipole correction. Each gas is one molecule in a box, at the same cutoff. Structures were converged on r²SCAN+rVV10's own forces, to 0.03 eV/Å unless a doubt says otherwise, by our optimiser, in which a learned potential only chooses the next point. Each energy is then a single point with a search for lower electronic states, magnetic ones included. The values in HSE06-D3(BJ), rev-vdW-DF2 and RPBE are such single points on r²SCAN+rVV10's structures, and not those methods' own minima or saddles. RPBE has no dispersion term, so can put a state that dispersion binds, as it does a large adsorbed molecule, far too high.", "search": "Paths were searched with the potential PET-MAD (PET-MAD-S 1.6, learned from r²SCAN without spin), with D3(BJ) added. From 1 choice of reacting atoms it relaxed 112 poses with the bonds half made, tried to climb from 16 of them to saddles, and drove the bonds from 10 other starts, and found 5 paths, repeats included. One of the lowest paths was then tried in DFT. Each saddle has a negative curvature in DFT, and was followed down on both sides. A lower path, or another reaction altogether, may exist. Any barrier between the gas and the path's start wasn't searched for in DFT. Beside those counts, a second search from 35 new starts, with another learned potential, offered DFT one further path. The path that is given came from it. The lowest product was also sought by a second search, from new starts.", "clusters": "A value “on a cluster” is the slab's in HSE06-D3(BJ), plus the named method's less HSE06-D3(BJ)'s on H10BrSi4, which is cut from each structure around the reacting atoms, with H on its 9 cut bonds. A gas is its own cluster. Those runs are the DFT code's, all-electron and scalar-relativistic, with the functionals in x2c-TZVPPall with added diffuse functions, and with no counterpoise correction. CCSD(T) is on restricted Hartree–Fock orbitals, with a frozen core and frozen natural orbitals, in x2c-TZVPPall, and MP2 adds the step to x2c-QZVPPall with diffuse functions, without extrapolating. Whatever the cluster leaves out, such as most of a molecule's binding by dispersion, stays the hybrid's. As a test of the cut, the change from r²SCAN+rVV10 to HSE06-D3(BJ) in the barrier differs by 0.03 eV between cluster and slab, or 6% of that value.", "zero_point_terms": "They are harmonic, from the vibrations of 6 atoms at and around the reacting bonds, with all the others held.", "warnings": "The optimiser's points go through the program's interface for dynamics, which can warn of a trajectory's energy whenever the search jumps to an unrelated structure. A real change of electronic state at a given structure shows against its single point, and is then listed as a doubt."}, "known_errors": ["For five abstractions of H from silanes and germane by H or Br atoms in the gas, whose measured activation energies are 0.03 to 0.22 eV, r²SCAN+rVV10 and HSE06-D3(BJ) gave no barrier, and CCSD(T) on r²SCAN+rVV10's paths was 67% too low, so all missed our mark.", "In a random 44 steps with a whole barrier, a harder search from another seed moved that by a mean 0.04 eV (3%), and lowered no highest saddle by over 0.05 eV, but in two it found only a barrier 0.3 or 0.5 eV (5 or 48%) higher. Of eight with a partial or stray path, it lowered one by 1.05 eV (75% of those barriers' mean). Of 11 with no barrier, it gave a saddle in one. ", "Energies are electronic ones, extrapolated to no smearing, with no zero-point, thermal or entropy terms and no spin–orbit coupling. They hold for this slab and coverage, and the slab's size wasn't varied for this case."], "doubts": ["Semilocal DFT spreads an unpaired electron too widely, which usually lowers a radical's barriers, and can remove them."], "reacting_bonds": {"mechanism_searched": "The reacting Si atom takes Br from the molecule, whose rest leaves as a radical. Its taking H instead wasn't searched, and may be easier.", "site_and_mechanism": "directly", "bonds_to_form": ["Si49–Br80"], "bonds_to_break": ["Br80–H81"]}, "outcome": "One saddle was found on the path.", "values": [{"quantity": "barrier", "definition": "The energy of the saddle less that of the path's start.", "eV": {"r²SCAN+rVV10": 0.63, "CCSD(T) on a cluster": 0.83, "HSE06-D3(BJ)": 0.72, "rev-vdW-DF2": 0.68, "RPBE": 0.61, "ωB97M-V on a cluster": 0.84}, "agreement": "The slab's 3 methods with dispersion span 0.09 eV, or 14% of r²SCAN+rVV10's value.", "zero_point_term_to_add_eV": {"r²SCAN+rVV10": -0.15}}, {"quantity": "saddle's energy from the gas", "definition": "The energy of the saddle less that of the reactants apart. It's negative where the saddle lies below the gas's level.", "eV": {"r²SCAN+rVV10": 0.33, "CCSD(T) on a cluster": 0.54, "HSE06-D3(BJ)": 0.39, "rev-vdW-DF2": 0.41, "RPBE": 0.73, "ωB97M-V on a cluster": 0.53}, "agreement": "The slab's 3 methods with dispersion agree on the sign, and span 0.08 eV, or 24% of r²SCAN+rVV10's value. RPBE, without dispersion, has the same sign as r²SCAN+rVV10.", "zero_point_term_to_add_eV": {"r²SCAN+rVV10": -0.12}}, {"quantity": "reverse barrier", "definition": "The energy of the saddle less that of the path's end.", "eV": {"r²SCAN+rVV10": 0.04, "CCSD(T) on a cluster": 0.25, "HSE06-D3(BJ)": 0.15, "rev-vdW-DF2": 0.0, "RPBE": 0.07, "ωB97M-V on a cluster": 0.26}, "agreement": "The slab's 3 methods with dispersion span 0.15 eV.", "zero_point_term_to_add_eV": {"r²SCAN+rVV10": 0.0}}, {"quantity": "largest rise", "definition": "Each method's own largest rise from one state to a later one, between the reactants and the products, among the states that it calculated. In r²SCAN+rVV10 it's from the path's start to the saddle.", "eV": {"r²SCAN+rVV10": 0.63, "CCSD(T) on a cluster": 0.83, "HSE06-D3(BJ)": 0.72, "rev-vdW-DF2": 0.73, "RPBE": 0.73, "ωB97M-V on a cluster": 0.84}, "agreement": "The slab's 3 methods with dispersion span 0.10 eV, or 16% of r²SCAN+rVV10's value.", "zero_point_term_to_add_eV": {"r²SCAN+rVV10": -0.15}}, {"quantity": "adsorption energy", "definition": "The energy of the path's start less that of the reactants apart. It's negative where the gas binds, before it reacts. Only places near the reacting sites were searched.", "eV": {"r²SCAN+rVV10": -0.3, "CCSD(T) on a cluster": -0.29, "HSE06-D3(BJ)": -0.34, "rev-vdW-DF2": -0.27, "RPBE": 0.12, "ωB97M-V on a cluster": -0.31}, "agreement": "The slab's 3 methods with dispersion agree on the sign, and span 0.07 eV, or 23% of r²SCAN+rVV10's value. RPBE, without dispersion, has the opposite sign to r²SCAN+rVV10.", "zero_point_term_to_add_eV": {"r²SCAN+rVV10": 0.04}}, {"quantity": "reaction energy", "definition": "The energy of the products apart less that of the reactants apart. It's negative where the step releases energy. The surface after was relaxed from this path's end, and may not be in its lowest form.", "eV": {"r²SCAN+rVV10": 0.33, "CCSD(T) on a cluster": 0.3, "HSE06-D3(BJ)": 0.25, "rev-vdW-DF2": 0.46, "RPBE": 0.62, "ωB97M-V on a cluster": 0.23}, "agreement": "The slab's 3 methods with dispersion agree on the sign, and span 0.21 eV, or 64% of r²SCAN+rVV10's value. RPBE, without dispersion, has the same sign as r²SCAN+rVV10.", "zero_point_term_to_add_eV": {"r²SCAN+rVV10": -0.13}}, {"quantity": "reaction energy before anything leaves", "definition": "The energy of the path's end less that of the reactants apart.", "eV": {"r²SCAN+rVV10": 0.29, "CCSD(T) on a cluster": 0.29, "HSE06-D3(BJ)": 0.23, "rev-vdW-DF2": 0.41, "RPBE": 0.66, "ωB97M-V on a cluster": 0.27}, "agreement": "The slab's 3 methods with dispersion agree on the sign, and span 0.18 eV, or 62% of r²SCAN+rVV10's value. RPBE, without dispersion, has the same sign as r²SCAN+rVV10.", "zero_point_term_to_add_eV": {"r²SCAN+rVV10": -0.11}}, {"quantity": "desorption energy of what leaves", "definition": "The energy of the products apart less that of the path's end. It includes the surface's relaxation afterwards, and no barrier to it was searched for.", "eV": {"r²SCAN+rVV10": 0.04, "CCSD(T) on a cluster": 0.01, "HSE06-D3(BJ)": 0.01, "rev-vdW-DF2": 0.05, "RPBE": -0.04, "ωB97M-V on a cluster": -0.04}, "agreement": "The slab's 3 methods with dispersion agree on the sign, and span 0.04 eV. RPBE, without dispersion, has the opposite sign to r²SCAN+rVV10. ωB97M-V on a cluster has the opposite sign to r²SCAN+rVV10.", "zero_point_term_to_add_eV": {"r²SCAN+rVV10": -0.02}}], "rate_constants": {"about": "log₁₀ of rates in s⁻¹ over one saddle at one site, by harmonic transition-state theory. Each takes its method's energies, and r²SCAN+rVV10's quantum vibrations of the atoms that the zero-point terms cover, with those under 50 cm⁻¹ raised to that. The spread is that of the methods with dispersion. It isn't the whole error, since tunnelling, other paths, anharmonic motion and the other atoms' entropy are left out. None is given where a barrier is too low for the theory, or from a molecule that the method binds by under 3kT. They haven't been checked against measurements, and aren't rates of growth or etching.", "tables": [{"of": "From the gas over the saddle. It's for a free site and an ideal gas at 1 Torr, and holds while adsorbed molecules mostly desorb again. None is given where they would mostly fill the site.", "rates": [{"celsius": 25, "log10_per_second": {"r²SCAN+rVV10": -0.4, "CCSD(T) on a cluster": -3.9, "HSE06-D3(BJ)": -1.4, "rev-vdW-DF2": -1.7, "RPBE": -7.2, "ωB97M-V on a cluster": -3.8}, "spread_in_decades": 3.5}, {"celsius": 250, "log10_per_second": {"r²SCAN+rVV10": 1.5, "CCSD(T) on a cluster": -0.5, "HSE06-D3(BJ)": 1.0, "rev-vdW-DF2": 0.7, "RPBE": -2.4, "ωB97M-V on a cluster": -0.4}, "spread_in_decades": 2.0}, {"celsius": 600, "log10_per_second": {"r²SCAN+rVV10": 2.7, "CCSD(T) on a cluster": 1.6, "HSE06-D3(BJ)": 2.4, "rev-vdW-DF2": 2.3, "RPBE": 0.4, "ωB97M-V on a cluster": 1.6}, "spread_in_decades": 1.1}]}, {"of": "From the path's start over the saddle. The molecule can desorb instead, so this doesn't rank gases by how readily they react.", "rates": [{"celsius": 25, "log10_per_second": {"r²SCAN+rVV10": 4.7, "CCSD(T) on a cluster": 1.3, "HSE06-D3(BJ)": 3.1, "rev-vdW-DF2": 3.8, "RPBE": null, "ωB97M-V on a cluster": 1.1}, "spread_in_decades": 3.6}, {"celsius": 250, "log10_per_second": {"r²SCAN+rVV10": 8.4, "CCSD(T) on a cluster": 6.5, "HSE06-D3(BJ)": 7.5, "rev-vdW-DF2": 7.9, "RPBE": null, "ωB97M-V on a cluster": 6.4}, "spread_in_decades": 2.0}, {"celsius": 600, "log10_per_second": {"r²SCAN+rVV10": 10.4, "CCSD(T) on a cluster": 9.3, "HSE06-D3(BJ)": 9.9, "rev-vdW-DF2": 10.1, "RPBE": null, "ωB97M-V on a cluster": 9.2}, "spread_in_decades": 1.2}]}]}, "notes": ["A separate search over sites and conformers found no product of this equation alone that lies more than 0.05 eV below this path's."], "states": {"about": "All of these are r²SCAN+rVV10's, unless a key names another method. An atom's number is its place in the cell, and a bonded neighbour is any atom within about 1.3 times the sum of the covalent radii, which at a saddle can be a mere contact. Energies count from the surface before the step, with any arriving gas far away. An imaginary wavenumber is from DFT's curvature along a direction that the optimiser's model gave, so its size is a lower limit. Stiff vibrations are the harmonic ones above 1300 cm⁻¹, of the atoms around the reacting bonds alone. Bader's charges are left out where their basins were doubtful, and on a slab with covalent bonds between like atoms, where their signs can mislead. Löwdin's are on another scale, and are too positive by the electrons that their orbitals miss, as their mean shows. Atoms' moments are Hirshfeld's. A slab's gap and edges are those of the whole thin slab at its k-points, surface states and underside included, so they aren't the material's own. Those points omit Γ, so they can overstate even the slab's gap, and serve only to compare states. Where a molecule has no bound empty level, its LUMO is a state of its box. The dipole is the whole cell's, and is positive where its positive end is on top.", "in_order": [{"state": "the surface before the step", "is": "a minimum", "bonded_neighbours_Å": {"Si49": "Si41 2.34, Si48 2.34, Si52 2.40"}, "loewdin_charges_e": {"Si49": 0.04, "mean of all atoms": 0.04}, "moments_muB": {"cell": 1.0, "Si49": 0.6}, "gap_eV": {"r²SCAN+rVV10": 1.1, "HSE06-D3(BJ)": 1.44}, "band_edges_from_the_vacuum_eV": {"r²SCAN+rVV10": {"highest_filled": -6.46, "lowest_empty": -5.36}, "HSE06-D3(BJ)": {"highest_filled": -6.73, "lowest_empty": -5.3}}, "dipole_e_Å": -0.89}, {"state": "the arriving gas", "is": "a molecule of HBr", "lengths_Å": {"Br80–H81": 1.42}, "stiff_vibrations_per_cm": [2637], "bonded_neighbours_Å": {"Br80": "H81 1.42", "H81": "Br80 1.42"}, "loewdin_charges_e": {"Br80": -0.14, "H81": 0.22, "mean of all atoms": 0.04}, "homo_lumo_gap_eV": {"r²SCAN+rVV10": 6.8, "HSE06-D3(BJ)": 7.31}}, {"state": "the path's start", "is": "a minimum", "energy_eV": -0.3, "lengths_Å": {"Si49–Br80": 3.66, "Br80–H81": 1.42}, "stiff_vibrations_per_cm": [2596], "bonded_neighbours_Å": {"Si49": "Si48 2.34, Si41 2.34, Si52 2.39", "Br80": "H81 1.42", "H81": "Br80 1.42"}, "loewdin_charges_e": {"Si49": 0.04, "Br80": -0.1, "H81": 0.21, "mean of all atoms": 0.04}, "moments_muB": {"cell": 1.0, "Si49": 0.57}, "gap_eV": {"r²SCAN+rVV10": 1.05, "HSE06-D3(BJ)": 1.38}, "dipole_e_Å": -0.81}, {"state": "the saddle", "is": "a saddle", "energy_eV": 0.33, "lengths_Å": {"Si49–Br80": 2.31, "Br80–H81": 1.98}, "angles_deg": {"H81–Br80–Si49": 169}, "imaginary_wavenumber_per_cm": 322, "bonded_neighbours_Å": {"Si49": "Br80 2.31, Si48 2.35, Si41 2.35, Si52 2.42", "Br80": "Si49 2.31", "H81": "none"}, "loewdin_charges_e": {"Si49": 0.21, "Br80": -0.1, "H81": 0.02, "mean of all atoms": 0.04}, "moments_muB": {"cell": 1.0, "H81": 0.65, "Si49": 0.13, "Br80": 0.11}, "gap_eV": {"r²SCAN+rVV10": 1.42, "HSE06-D3(BJ)": 1.88}, "dipole_e_Å": -0.91}, {"state": "the path's end", "is": "a minimum", "energy_eV": 0.29, "lengths_Å": {"Si49–Br80": 2.23, "Br80–H81": 2.9}, "bonded_neighbours_Å": {"Si49": "Br80 2.23, Si41 2.35, Si48 2.35, Si52 2.42", "Br80": "Si49 2.23", "H81": "none"}, "loewdin_charges_e": {"Si49": 0.27, "Br80": -0.12, "H81": 0.0, "mean of all atoms": 0.04}, "moments_muB": {"cell": 1.0, "H81": 0.92}, "gap_eV": {"r²SCAN+rVV10": 1.43, "HSE06-D3(BJ)": 1.89}, "dipole_e_Å": -0.93}, {"state": "the surface after the step", "is": "a minimum", "lengths_Å": {"Si49–Br80": 2.22}, "bonded_neighbours_Å": {"Si49": "Br80 2.22, Si48 2.35, Si41 2.35, Si52 2.42", "Br80": "Si49 2.22"}, "loewdin_charges_e": {"Si49": 0.27, "Br80": -0.13, "mean of all atoms": 0.04}, "gap_eV": {"r²SCAN+rVV10": 1.43, "HSE06-D3(BJ)": 1.89}, "band_edges_from_the_vacuum_eV": {"r²SCAN+rVV10": {"highest_filled": -6.61, "lowest_empty": -5.17}, "HSE06-D3(BJ)": {"highest_filled": -6.97, "lowest_empty": -5.09}}, "dipole_e_Å": -0.92}, {"state": "the leaving gas", "is": "an atom of H", "bonded_neighbours_Å": {"H81": "none"}, "loewdin_charges_e": {"H81": 0.0, "mean of all atoms": 0.0}, "moments_muB": {"molecule": 1.0, "H81": 1.0}}]}, "structures": {"about": "Positions in Å of the reacting groups and the atoms that hold them, with the vacuum along +z. The minima and saddles are r²SCAN+rVV10's. The slab is periodic in its plane, so two bonded atoms may be printed a cell apart.", "the path's start": "Si41 4.13 6.74 13.73; Si48 1.42 4.02 13.75; Si49 3.24 4.92 14.91; Si52 4.93 3.23 14.93; Br80 0.53 5.31 17.33; H81 0.59 6.73 17.45", "the saddle": "Si41 4.14 6.74 13.72; Si48 1.41 4.02 13.72; Si49 3.21 4.94 14.91; Si52 4.92 3.23 14.93; Br80 2.59 5.57 17.04; H81 1.86 6.36 18.70", "the path's end": "Si41 4.14 6.74 13.72; Si48 1.42 4.02 13.72; Si49 3.21 4.95 14.92; Si52 4.92 3.23 14.93; Br80 2.64 5.53 16.99; H81 1.53 7.56 18.73"}, "run_times": ["r²SCAN+rVV10 relaxation, with the learned potential PET-MAD choosing the steps, 9 runs (79 to 81 atoms): 41 to 544 s each on 16 vCPUs (AMD EPYC, Intel Xeon).", "r²SCAN+rVV10 single point, with a search for lower electronic states, 12 runs (79 to 81 atoms): 76 to 180 s each on 16 vCPUs (AMD EPYC).", "search for the step's paths with the learned potential PET-MAD and D3(BJ) (81 atoms): 1,134 s on 16 vCPUs (AMD EPYC).", "starts for a second search with the learned potential PET-MAD and D3(BJ) (81 atoms): 130 s on 8 vCPUs (Intel Xeon).", "searches for saddles and their ends with a learned potential, and not DFT (81 atoms): 14 s on one shared H100.", "single points on a second search's paths with the learned potential PET-MAD and D3(BJ) (81 atoms): 28 s on 4 vCPUs (Intel Xeon).", "r²SCAN+rVV10 relaxation of a molecule in the DFT code, with the learned potential PET-MAD choosing the steps, 2 runs (1 to 2 atoms): 16 to 28 s each on 8 vCPUs (AMD EPYC).", "r²SCAN+rVV10 single point of a molecule in the DFT code, with a search for lower electronic states, 2 runs (1 to 2 atoms): 19 to 33 s each on 8 vCPUs (AMD EPYC).", "r²SCAN+rVV10 search for saddles and their ends in the DFT code, with the learned potential PET-MAD choosing the steps (81 atoms): 1,518 s on 16 vCPUs (AMD EPYC).", "search for the lowest product with the learned potential PET-MAD and D3(BJ) (81 atoms): 58 s on 16 vCPUs (AMD EPYC).", "first guesses at the step's saddles with the learned potential PET-MAD and D3(BJ) (81 atoms): 228 s on 16 vCPUs (AMD EPYC).", "relaxations with a learned potential, and not DFT (80 atoms): 9 s on one shared H100.", "checks of the proposed structures with the learned potential PET-MAD and D3(BJ) (81 atoms): 13 s on 8 vCPUs (Intel Xeon).", "rev-vdW-DF2 single point of a molecule in the DFT code, with a search for lower electronic states, 2 runs (1 to 2 atoms): 14 to 18 s each on 8 vCPUs (AMD EPYC).", "RPBE single point of a molecule in the DFT code, with a search for lower electronic states, 2 runs (1 to 2 atoms): 8 to 9 s each on 8 vCPUs (AMD EPYC).", "HSE06-D3(BJ) single point of a molecule in the DFT code, with a search for lower electronic states, 2 runs (1 to 2 atoms): 10 to 16 s each on 8 vCPUs (AMD EPYC).", "rev-vdW-DF2 single point, with a search for lower electronic states (79 atoms): 54 s on 16 vCPUs (AMD EPYC).", "RPBE single point, with a search for lower electronic states (79 atoms): 59 s on 16 vCPUs (AMD EPYC).", "HSE06-D3(BJ) single point, with a search for lower electronic states (79 atoms): 21 s on one H200.", "rev-vdW-DF2 single points on 4 structures in the DFT code, with a search for lower electronic states (81 atoms): 244 s on 16 vCPUs (AMD EPYC).", "RPBE single points on 4 structures in the DFT code, with a search for lower electronic states (81 atoms): 156 s on 16 vCPUs (AMD EPYC).", "HSE06-D3(BJ) single points on 4 structures in the DFT code, with a search for lower electronic states (81 atoms): 52 s on one H200.", "r²SCAN+rVV10 force constants by finite differences in the DFT code, 5 runs (79 to 81 atoms): 202 to 889 s each on 16 vCPUs (AMD EPYC, Intel Xeon).", "r²SCAN+rVV10 force constants by finite differences in the DFT code, 2 runs (1 to 2 atoms): 28 to 32 s each on 8 vCPUs (AMD EPYC).", "single points of a molecule or a capped cluster in HSE06-D3(BJ), ωB97M-V, r²SCAN+rVV10, in a triple-zeta basis, in the DFT code, 7 runs (1 to 15 atoms): 4 to 14 s each on 8 vCPUs (AMD EPYC).", "CCSD(T) of a molecule or a capped cluster in a triple-zeta basis, with MP2 in a quadruple-zeta one, in the DFT code, 3 runs (1 to 13 atoms): 3 to 185 s each on 8 vCPUs (AMD EPYC).", "CCSD(T) of a molecule or a capped cluster in a triple-zeta basis, with MP2 in a quadruple-zeta one, in the DFT code, 4 runs (14 to 15 atoms): 56 to 741 s each on 16 vCPUs (AMD EPYC, Intel Xeon)."]}